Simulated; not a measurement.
{"formula": "Na4ScPu3S8", "space_group": "R-3m", "property": "orbital make-up of the electronic states", "method": {"name": "r²SCAN, with Löwdin's projections of the states", "program": "our DFT code", "known_error": "In our tests on 61 crystals, our DFT code and VASP agreed within 0.05 eV on a centre and 1 point on a share nine times in ten, but another choice of orbitals often changes a share by 10 to 60% of itself, and typically moves a centre by 0.1 eV, or by 0.3 for an early metal's d and 0.7 for a metal's p."}, "notes": ["Our DFT code projects the states on free atoms' orbitals, made orthogonal by Löwdin's method, and our own script averages over energy, so counts and shares are approximate.", "A shell's centre is the mean energy of the middle 80% of its filled states, over all its element's atoms, and its marks are the means around their 10% and 90% points. Its count includes its share of the bonds, so a formally empty shell has one too.", "In reality the 5f states of Pu are much changed by spin–orbit coupling and by correlation, which are left out, so their figures are only a rough guide.", "The shares of the highest filled and the lowest empty state are means over any states that are degenerate with them. Those within 0.3 eV can differ, since a flatter band nearby can outweigh that state.", "The rest of the states lies in shells that aren't named, such as most elements' outer s, or in no orbital, as between the atoms. Most metals' empty p shells aren't projected on, so their neighbours' counts and shares take in part of that weight.", "The d shells of Sc and Pu are wide enough to take in part of the neighbours' states, so their weight in the filled states can be too high.", "The remaining notes are on the crystal's structure and ground state.", "A partly filled 5f shell has several states in r²SCAN, and a calculation can end in one that is up to 0.1 eV per atom above the lowest, with another gap and another ranking of the magnetic orders.", "r²SCAN puts the filled 5f levels of plutonium too high and the empty ones too low, so the real gap may be much wider than r²SCAN's.", "With spin–orbit coupling a gap in r²SCAN is usually too narrow, so it needn't be nearer the real one than the gap without.", "r²SCAN can choose the wrong magnetic order, or give one to a crystal that really has none."], "caution": "The crystal's structure or ground state is in some doubt; see the notes after the results.", "values": {"filled_shells": {"Sc 3d": {"electrons_per_atom": 1.5, "centre_eV": null, "lower_mark_eV": null, "upper_mark_eV": -2.1}, "Pu 6d": {"electrons_per_atom": 2.0, "centre_eV": null, "lower_mark_eV": null, "upper_mark_eV": -2.5}, "Pu 5f": {"electrons_per_atom": 5.3, "centre_eV": -0.77, "lower_mark_eV": -2.3, "upper_mark_eV": -0.1}, "S 3p": {"electrons_per_atom": 4.8, "centre_eV": -3.08, "lower_mark_eV": -4.3, "upper_mark_eV": -2.1}}, "shares_within_0.3_eV_of_the_valence_band_top_percent": {"Pu 5f": 94, "S 3p": 4, "Pu 6d": 1, "the rest": 1}, "shares_within_0.3_eV_of_the_conduction_band_bottom_percent": {"Pu 5f": 84, "S 3p": 6, "Pu 6d": 5, "Sc 3d": 3, "the rest": 2}, "shares_of_the_highest_filled_state_percent": {"Pu 5f": 96, "S 3p": 4, "the rest": 1}, "shares_of_the_lowest_empty_state_percent": {"Pu 5f": 85, "Pu 6d": 7, "Sc 3d": 4, "S 3p": 2, "the rest": 2}, "other_spins_edge_below_the_valence_band_top_eV": 1.81, "other_spins_edge_above_the_conduction_band_bottom_eV": 0.55, "top_and_bottom_have_opposite_spins": false}, "structure": {"cell": {"a": 8.014, "c": 19.763}, "sites": [["Na", "3a", 0, 0, 0], ["Na", "9e", 0.5, 0, 0], ["Sc", "3b", 0, 0, 0.5], ["Pu", "9d", 0.5, 0, 0.5], ["S", "6c", 0, 0, 0.245], ["S", "18h", 0.1587, 0.8413, 0.5748]], "relaxed_in": "r²SCAN", "starting_structure": "a calculated one from the Alexandria database"}, "ground_state": {"method": "r²SCAN", "program": "our DFT code", "energy_above_hull_meV_per_atom": 9, "magnetic_order": "ferromagnetic", "kind_of_order_is_decided_in_this_method": false}, "notes_on_the_results": {"notes": ["Part of Sc 3d lies far down, among the s bands, which pull its lower mark down to −8.8 eV, and can pull its centre too, which comes out at −3.41 eV, so neither is given as a value.", "Part of Pu 6d lies far down, among the s bands, which pull its lower mark down to −12.8 eV, and can pull its centre too, which comes out at −5.26 eV, so neither is given as a value.", "Energies are from the valence-band top, and states are counted down to −12 eV, or −17 for Sc 3d, Pu 6d and S 3p. A shell may have gaps between its marks, so its centre is a mean and needn't be a level. Weight in a distant band can pull a mark far out, and the centre too.", "The remaining notes are on the crystal's structure and ground state.", "The ground state's moments on plutonium are the spins alone, without the orbital moments that spin–orbit coupling brings. The real moments on plutonium, and their order, may be quite different, or they may vanish.", "The magnetic order is undecided, since the lowest states are too close to rank with confidence."]}, "run_times": {"this_property": ["Our DFT code, r²SCAN single point with density of states (16 atoms, 5×5×5 k-mesh, 9×9×9 k-mesh for the density of states, spin-polarised): 84 s on 16 vCPUs (Intel Xeon)."]}}